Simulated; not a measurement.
{"formula": "Li2Mg2PdAuGa2", "space_group": "P-4m2", "property": "electric field gradients and quadrupole couplings", "method": {"name": "r²SCAN", "program": "dft", "known_error": "In our tests on 74 crystals, 83 quadrupole couplings of various elements lay typically 10% from the measured ones, and within 25% four times in five, though small ones can be far off."}, "notes": ["Spin–orbit coupling is left out, which can move the gradients at and beside Au. In our tests it moved some heavy elements' by next to nothing, and Bi's in Bi₂Se₃ by over half."], "caution": "Some of these results are doubtful; see the notes after them.", "structure": {"cell": {"a": 4.433, "c": 6.299}, "sites": [["Li", "1a", 0, 0, 0], ["Li", "1c", 0.5, 0.5, 0.5], ["Mg", "2g", 0, 0.5, 0.2445], ["Pd", "1b", 0.5, 0.5, 0], ["Au", "1d", 0, 0, 0.5], ["Ga", "2g", 0, 0.5, 0.7623]], "relaxed_in": "r²SCAN", "starting_structure": "a calculated one from the Open Quantum Materials Database"}, "values": {"sites": null}, "ground_state": {"method": "r²SCAN", "program": "dft", "energy_above_hull_meV_per_atom": 7, "magnetic_order": "none"}, "notes_on_the_results": {"notes": ["The gradients are for atoms at rest. Vzz is the tensor's principal value of largest size, in 10²¹ V/m², and η its asymmetry. C_Q is the size of eQVzz/h, for ¹⁹⁷Au, which has spin 3/2 and Q = +547 mb (Stone, IAEA, INDC(NDS)-0833, 2021). A site's number counts its element's sites in the structure's order. None is given as a value, since a gradient at Au didn't settle.", "The gradient at Au didn't settle, since its Vzz of about −0.07 changes by 0.47 on a coarser mesh of k-points.", "Vzz at other sites: Li1 +0.04, Li2 −0.03, Mg −0.20 (with η = 0.93, so of unsure sign), Pd −0.14, Ga −1.86. Vzz at Pd is unsure, since it changes much with the k-points.", "At another element's site that isn't called unsure, a coarser mesh of k-points may change the gradient by up to a quarter, or by 0.04 × 10²¹ V/m² where it is small."]}, "run_times": {"this_property": ["r²SCAN single point with electric field gradients (8 atoms, 3,042 k-points, 800 eV cutoff): 53 s on 16 vCPUs (Intel Xeon).", "r²SCAN single point with electric field gradients (8 atoms, 1,372 k-points, 800 eV cutoff): 66 s on 4 vCPUs (AMD EPYC).", "Together these used 19 vCPU-minutes."]}}